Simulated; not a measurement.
{"formula": "WPt12Zn3", "space_group": "P4/mmm", "property": "Bader charges", "method": {"name": "r²SCAN, with Bader's analysis of the density", "program": "our DFT code", "known_error": "In our tests on over 100 crystals, our DFT code's and VASP's mean charges of an element differed by 0.01 e in the median, and by about 0.3 e at most, in perchlorates, where our DFT code's match a calculation with all the electrons."}, "notes": ["Sites are numbered by element in the order of the structure's list, and are given only where an element's atoms differ by 0.05 e or more.", "A Bader charge is not an oxidation state: in a salt it's usually smaller, and in an alloy it also counts how the atoms share the space.", "Our own script averages the atoms' charges, and gives any maximum of the density on a bond between two like atoms of a non-metal or metalloid to those atoms.", "Electrons between the atoms, as in an electride, count as an atom's unless the density has a maximum there.", "The values leave out spin–orbit coupling."], "values": {"mean_charges_e": {"W": 1.46, "Pt": -0.32, "Zn": 0.79}, "charges_of_unlike_sites_e": {"Pt1": -0.41, "Pt2": -0.25, "Pt3": -0.3, "Pt4": -0.36, "Pt5": -0.28}, "mean_basin_volumes_Å3": {"W": 12.2, "Pt": 16.4, "Zn": 9.9}}, "structure": {"cell": {"a": 3.911, "c": 15.595}, "sites": [["W", "1a", 0, 0, 0], ["Pt", "1c", 0.5, 0.5, 0], ["Pt", "1d", 0.5, 0.5, 0.5], ["Pt", "2h", 0.5, 0.5, 0.2496], ["Pt", "4i", 0, 0.5, 0.123], ["Pt", "4i", 0, 0.5, 0.3759], ["Zn", "1b", 0, 0, 0.5], ["Zn", "2g", 0, 0, 0.2557]], "relaxed_in": "r²SCAN", "starting_structure": "a calculated one from the Alexandria database"}, "ground_state": {"method": "r²SCAN", "program": "our DFT code", "energy_above_hull_meV_per_atom": 3, "magnetic_order": "none"}, "run_times": {"this_property": ["Our DFT code, r²SCAN single point with Bader charges (16 atoms, 864 k-points): 26 s on 16 vCPUs (Intel Xeon)."]}}